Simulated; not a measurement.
{"formula": "BaLa2O4", "space_group": "Fd-3m", "property": "point defect", "of": {"defect": "interstitial H"}, "method": {"name": "DD-RSH-CAM supercell at one k-point, with the atoms held where r²SCAN left them after a search in PBEsol, and corrected for its size", "program": "VASP 6.6.1, with our DFT code for the band gap and the permittivities, and pydefect 0.10.1 for the correction", "known_error": "Hydrogen's levels were 0.13 eV from measured ones on average in eight semiconductors, though in wide gaps it came out deep where a shallow state is also seen."}, "notes": ["Charges from +1 to −1 were calculated, in a supercell of 56 atoms whose images lie 10.5 Å apart. There, at one mean-value k-point, away from Γ, VASP relaxed ten defect structures with PBEsol, and then, with r²SCAN, the best at each charge that the defect held. A relaxation stops, often at its first step in the second functional, once it is predicted to gain under 4 meV more in the first or 8 meV in the second, and that gain is counted. One that runs out of steps may have up to 50 meV left. The size correction (after Kumagai and Oba) uses a static permittivity of 18.3.", "VASP then ran DD-RSH-CAM on four of the defect's structures and on the perfect cell, with the atoms held. Those are the states that were stable in r²SCAN or might become so, and the hybrid hasn't tested any other charge. The valence-band top is the perfect cell's highest level, moved by r²SCAN's step from its k-point to the true top, and the gap of 6.2 eV is DD-RSH-CAM's by our DFT code. DD-RSH-CAM's share of exact exchange falls from 100% at short range to 27% at long range, which is the inverse of the crystal's electronic permittivity, and is half way between at 0.4 Å.", "Only its likeliest places were calculated, so a lower one may have been missed. Only the nearest neighbours are listed, so longer bonds may be left out.", "In our tests on nine oxides of Zn, Cd or main-group metals, DD-RSH-CAM's gap was always wider than the measured one, by 0.7 eV on average. So this gap may be too wide, and levels may lie nearer one edge or both than is given.", "The remaining notes are on the crystal's structure and ground state.", "The gap in r²SCAN is typically 20 to 30% too narrow, by our tests."], "caution": "Some of these results are doubtful; see the notes after them.", "structure": {"origin_choice": 2, "cell": {"a": 10.492}, "sites": [["Ba", "8a", 0.125, 0.125, 0.125], ["La", "16d", 0.5, 0.5, 0.5], ["O", "32e", 0.2679, 0.2679, 0.2679]], "relaxed_in": "r²SCAN", "starting_structure": "a calculated one from the Materials Project"}, "values": {"host_band_gap_eV": 6.2, "stable_charges": [1, -1], "transition_levels": [{"charges": "+1/-1", "above_valence_band_eV": 4.62, "below_conduction_band_eV": 1.59}]}, "ground_state": {"method": "r²SCAN", "program": "our DFT code", "energy_above_hull_meV_per_atom": 22, "magnetic_order": "none"}, "notes_on_the_results": {"notes": ["As the Fermi level rises through the gap, the defect's charge goes from +1 to −1. (+1/−1) lies 4.62 eV above the valence-band top and 1.59 eV below the conduction-band bottom. It takes more than one electron at once (negative U), and there the charge 0 lies 0.93 eV higher.", "Counting from the valence-band top, the study from r²SCAN's energies, in HSE06's gap of 4.8 eV, has (+1/−1) at 3.37 eV. That puts (+1/−1) 1.47 eV below HSE06's conduction-band bottom.", "At a charge of +1, it has 1 O at 0.97 Å. At a charge of −1, it has 2 La at 2.22 to 2.25 Å, 1 Ba at 2.39 Å and 4 O at 2.51 to 2.56 Å.", "Much of the conduction-band bottom lies on La, whose 4f levels r²SCAN misplaces, so the defect's levels are less sure than usual.", "The remaining notes are on the crystal's structure and ground state.", "The crystal lies 22 meV per atom above another structure of this formula, one from the Materials Project in space group Pnma."]}, "run_times": {"this_property": ["Our DFT code, r²SCAN DFPT permittivity and Born charges with their ground state (14 atoms, 3×3×3 k-mesh, further k-points of its own for the field's response): 31 s on 4 vCPUs (AMD EPYC).", "Our DFT code, RPA@r²SCAN dielectric matrix at one q-point with its ground state (14 atoms, 4 k-points, 1,204 empty bands, 150 eV screening cutoff): 38 s on 16 vCPUs (Intel Xeon).", "Our DFT code, DD-RSH-CAM single point (14 atoms, 16 k-points): 22 s on 16 vCPUs (AMD EPYC).", "Our DFT code, DD-RSH-CAM's screened stand-in single point with band energies (14 atoms, 16 k-points, bands at 1 k-point): 17 s on 16 vCPUs (AMD EPYC).", "Our DFT code, r²SCAN single point (14 atoms, 3×3×3 k-mesh): 4 s on 4 vCPUs (Intel Xeon 6975P-C).", "Our DFT code, HSE06 single point with band energies (14 atoms, 16 k-points, bands at 1 k-point): 26 s on 16 vCPUs (AMD EPYC).", "Our DFT code, r²SCAN single point with band energies (14 atoms, 4×4×4 k-mesh, bands at 4 k-points): 9 s on 4 vCPUs (AMD EPYC).", "Our DFT code, r²SCAN DFPT Γ-point phonons, permittivity and Born charges with their ground state (14 atoms, 3×3×3 k-mesh, further k-points of its own for the field's response): 16 s on 16 vCPUs (AMD EPYC).", "pydefect, finite-size charge corrections, 18 runs: 2 to 4 s each on 4 vCPUs, summing to 45 s.", "Its runs, timed or not, include those on the perfect crystal, and the semilocal search for the defect's structures."]}}